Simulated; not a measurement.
{"series": "Core levels after adsorption of the methylaluminium chlorides on α-cristobalite SiO₂(101) with 4.9 F per nm²", "what_changes": "the number of Cl", "about": "These values are gathered from the members' own records, and the series may have further members that aren't given here. A pair of members is compared in the methods that have both. The methods disagree on it if two put it in opposite orders, each by more than any stated margin, and it's otherwise too close to tell if one is within that margin. Signs are counted likewise. A percentage is null where the mean size is within the margin. Agreement between methods doesn't show that they're right.", "quantities": [{"quantity": "Al 2p3/2 binding energy from the clean face's vacuum level, in eV", "methods_and_checks": ["Plane-wave PAW DFT in VASP 6.6.1, as the difference of total energies with and without a core hole, corrected on a surface for the hole's periodic images. Each functional takes the same structure, which r²SCAN+rVV10 in our DFT code relaxed, mostly from a learned potential's proposal. Each element's binding energies are tied to one measured line, so the functionals' agreement on their size shows little, and it's their changes between members that test them. The runs have a frozen core, and on our test molecules r²SCAN's 2p shifts of Al, Si, P and S were on average 6 to 7% larger than all-electron PySCF's, by up to 0.6 eV, and some metals' were off by as large a share or more. A small shift whose initial- and final-state parts nearly cancel can be off by a larger one. A member with unlike atoms of an element gives the sort that its note names. Unless the quantity names an element, that atom can be of another element from one member to the next, as the one that binds comes first. Outside metals each face has its own zero, its vacuum level, so a change of binding energy between faces includes that of their potentials, and spectra wouldn't show it as it stands. Members can differ in their site and coverage, and their own records have the known errors."], "members": [{"member": "AlMe2Cl", "note": "2p3/2 of Al in AlMe2Cl, bonded to 2 C and Cl, and to F of the surface; its sort is unchecked against measurements", "r²SCAN": 79.68, "HSE06": 79.65, "PBEsol": 79.53}, {"member": "AlCl3", "note": "2p3/2 of Al in AlCl3, bonded to 3 Cl, and to F of the surface; its sort is unchecked against measurements", "r²SCAN": 81.56, "HSE06": 81.54, "PBEsol": 81.26}], "agreement": {"margin": 0.1, "all methods": {"on_each_member's_sign": {"agree": 2, "disagree": 0}, "on_each_pair's_order": {"agree": 1, "disagree": 0}}, "HSE06 against r²SCAN": {"on_each_member's_sign": {"agree": 2, "disagree": 0}, "on_each_pair's_order": {"agree": 1, "disagree": 0}, "mean_difference": -0.025, "mean_absolute_difference_as_percent_of_the_mean_size": 0.0, "mean_absolute_difference_in_changes_between_members_as_percent_of_their_mean_size": 0.5}, "PBEsol against r²SCAN": {"on_each_member's_sign": {"agree": 2, "disagree": 0}, "on_each_pair's_order": {"agree": 1, "disagree": 0}, "mean_difference": -0.225, "mean_absolute_difference_as_percent_of_the_mean_size": 0.3, "mean_absolute_difference_in_changes_between_members_as_percent_of_their_mean_size": 8.0}}}, {"quantity": "shift of the named atom's line from the free molecule's, in eV", "methods_and_checks": ["Plane-wave PAW DFT in VASP 6.6.1, as the difference of total energies with and without a core hole, corrected on a surface for the hole's periodic images. Each functional takes the same structure, which r²SCAN+rVV10 in our DFT code relaxed, mostly from a learned potential's proposal. Each element's binding energies are tied to one measured line, so the functionals' agreement on their size shows little, and it's their changes between members that test them. The runs have a frozen core, and on our test molecules r²SCAN's 2p shifts of Al, Si, P and S were on average 6 to 7% larger than all-electron PySCF's, by up to 0.6 eV, and some metals' were off by as large a share or more. A small shift whose initial- and final-state parts nearly cancel can be off by a larger one. A member with unlike atoms of an element gives the sort that its note names. Unless the quantity names an element, that atom can be of another element from one member to the next, as the one that binds comes first. Outside metals each face has its own zero, its vacuum level, so a change of binding energy between faces includes that of their potentials, and spectra wouldn't show it as it stands. Members can differ in their site and coverage, and their own records have the known errors."], "members": [{"member": "AlMe2Cl", "note": "2p3/2 of Al in AlMe2Cl, bonded to 2 C and Cl, and to F of the surface; counted from free AlMe2Cl's Al bonded to 2 C and Cl; its sort is unchecked against measurements", "r²SCAN": -0.77, "HSE06": -0.78, "PBEsol": -0.83}, {"member": "AlCl3", "note": "2p3/2 of Al in AlCl3, bonded to 3 Cl, and to F of the surface; counted from free AlCl3's Al bonded to 3 Cl; its sort is unchecked against measurements", "r²SCAN": -1.08, "HSE06": -1.1, "PBEsol": -1.15}], "agreement": {"margin": 0.1, "all methods": {"on_each_member's_sign": {"agree": 2, "disagree": 0}, "on_each_pair's_order": {"agree": 1, "disagree": 0}}, "HSE06 against r²SCAN": {"on_each_member's_sign": {"agree": 2, "disagree": 0}, "on_each_pair's_order": {"agree": 1, "disagree": 0}, "mean_difference": -0.015, "mean_absolute_difference_as_percent_of_the_mean_size": 1.6, "mean_absolute_difference_in_changes_between_members_as_percent_of_their_mean_size": 3.2}, "PBEsol against r²SCAN": {"on_each_member's_sign": {"agree": 2, "disagree": 0}, "on_each_pair's_order": {"agree": 1, "disagree": 0}, "mean_difference": -0.065, "mean_absolute_difference_as_percent_of_the_mean_size": 7.0, "mean_absolute_difference_in_changes_between_members_as_percent_of_their_mean_size": 3.2}}}, {"quantity": "Cl 2p3/2 binding energy from the clean face's vacuum level, in eV", "methods_and_checks": ["Plane-wave PAW DFT in VASP 6.6.1, as the difference of total energies with and without a core hole, corrected on a surface for the hole's periodic images. Each functional takes the same structure, which r²SCAN+rVV10 in our DFT code relaxed, mostly from a learned potential's proposal. Each element's binding energies are tied to one measured line, so the functionals' agreement on their size shows little, and it's their changes between members that test them. The runs have a frozen core, and on our test molecules r²SCAN's 2p shifts of Al, Si, P and S were on average 6 to 7% larger than all-electron PySCF's, by up to 0.6 eV, and some metals' were off by as large a share or more. A small shift whose initial- and final-state parts nearly cancel can be off by a larger one. A member with unlike atoms of an element gives the sort that its note names. Unless the quantity names an element, that atom can be of another element from one member to the next, as the one that binds comes first. Outside metals each face has its own zero, its vacuum level, so a change of binding energy between faces includes that of their potentials, and spectra wouldn't show it as it stands. Members can differ in their site and coverage, and their own records have the known errors."], "members": [{"member": "AlMe2Cl", "note": "2p3/2 of Cl in AlMe2Cl, bonded to Al; its sort is unchecked against measurements", "r²SCAN": 204.6, "HSE06": 204.57, "PBEsol": 204.56}, {"member": "AlCl3", "note": "2p3/2 of Cl in AlCl3, bonded to Al; its sort is unchecked against measurements", "r²SCAN": 205.14, "HSE06": 205.13, "PBEsol": 205.12}], "agreement": {"margin": 0.1, "all methods": {"on_each_member's_sign": {"agree": 2, "disagree": 0}, "on_each_pair's_order": {"agree": 1, "disagree": 0}}, "HSE06 against r²SCAN": {"on_each_member's_sign": {"agree": 2, "disagree": 0}, "on_each_pair's_order": {"agree": 1, "disagree": 0}, "mean_difference": -0.02, "mean_absolute_difference_as_percent_of_the_mean_size": 0.0, "mean_absolute_difference_in_changes_between_members_as_percent_of_their_mean_size": 3.7}, "PBEsol against r²SCAN": {"on_each_member's_sign": {"agree": 2, "disagree": 0}, "on_each_pair's_order": {"agree": 1, "disagree": 0}, "mean_difference": -0.03, "mean_absolute_difference_as_percent_of_the_mean_size": 0.0, "mean_absolute_difference_in_changes_between_members_as_percent_of_their_mean_size": 3.7}}}]}